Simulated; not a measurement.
{"formula": "CaNiAuSi2", "space_group": "I-4m2", "property": "Bader charges", "method": {"name": "r²SCAN, with Bader's analysis of the density", "program": "our DFT code", "known_error": "In our tests on over 100 crystals, our DFT code's and VASP's mean charges of an element differed by 0.01 e in the median, and by about 0.3 e at most, in perchlorates, where our DFT code's match a calculation with all the electrons."}, "notes": ["A Bader charge is not an oxidation state: in a salt it's usually smaller, and in an alloy it also counts how the atoms share the space.", "Our own script averages the atoms' charges, and gives any maximum of the density on a bond between two like atoms of a non-metal or metalloid to those atoms.", "Electrons between the atoms, as in an electride, count as an atom's unless the density has a maximum there.", "The values leave out spin–orbit coupling."], "structure": {"cell": {"a": 4.141, "c": 9.89}, "sites": [["Ca", "2a", 0, 0, 0], ["Ni", "2c", 0, 0.5, 0.25], ["Au", "2d", 0, 0.5, 0.75], ["Si", "4e", 0, 0, 0.3799]], "relaxed_in": "r²SCAN", "starting_structure": "a calculated one from the Open Quantum Materials Database"}, "values": {"mean_charges_e": {"Ca": 1.41, "Ni": -0.26, "Au": -1.28, "Si": 0.07}, "mean_basin_volumes_Å3": {"Ca": 13.0, "Ni": 14.9, "Au": 23.4, "Si": 16.8}}, "ground_state": {"method": "r²SCAN", "program": "our DFT code", "energy_above_hull_meV_per_atom": 105, "magnetic_order": "none"}, "run_times": {"this_property": ["Our DFT code, r²SCAN single point with Bader charges (5 atoms, 1,125 k-points): 11 s on 4 vCPUs (AMD EPYC)."]}}